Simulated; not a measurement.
{"formula": "C15H15NO4S", "space_group": "P-1", "property": "refractive index and optical absorption", "method": {"name": "r²SCAN+rVV10 by independent particles, moved to HSE06's gap, without excitons, local fields, phonons or spin–orbit coupling", "program": "dft", "known_error": "In our tests on three crystals of molecules or rare-gas atoms the refractive index was 6 to 9% too high, partly because their relaxed cells are denser than the measured ones."}, "notes": ["Local fields, which are strong in a molecule or a molecular ion, would lower the index most along its bonds, and can halve the birefringence, though they hardly changed a carbonate's.", "The onsets rest on HSE06's gap, which is too narrow in such crystals, and leave out excitons, which lower a real edge and so take back much of that error, or reverse it. In our two tests, that gap lay 0.3 and 0.4 eV above the measured edge of absorption.", "Coordinates of k are in the reciprocal axes of the conventional cell.", "The remaining notes are on the crystal's structure and ground state.", "In a crystal of molecules, the gap in r²SCAN+rVV10 was typically 35 to 45% narrower than by G₀W₀ in our tests."], "structure": {"cell": {"a": 9.132, "b": 9.354, "c": 9.623, "alpha": 71.3, "beta": 63, "gamma": 86.92}, "sites": [["C", "2i", 0.0094, 0.2056, 0.4858], ["C", "2i", 0.0083, 0.3847, 0.2415], ["C", "2i", 0.0397, 0.7589, 0.6379], ["C", "2i", 0.1105, 0.3119, 0.4857], ["C", "2i", 0.1096, 0.4895, 0.2426], ["C", "2i", 0.1469, 0.2689, 0.6284], ["C", "2i", 0.1629, 0.4547, 0.3624], ["C", "2i", 0.1943, 0.8355, 0.7506], ["C", "2i", 0.2816, 0.0439, 0.9643], ["C", "2i", 0.3315, 0.8998, 1.002], ["C", "2i", 0.3808, 0.152, 0.8124], ["C", "2i", 0.427, 0.0271, 0.2637], ["C", "2i", 0.476, 0.8617, 0.889], ["C", "2i", 0.4728, 0.8819, 0.3024], ["C", "2i", 0.4737, 0.2953, 0.0728], ["H", "2i", 0.031, 0.5845, 0.8533], ["H", "2i", 0.0303, 0.9044, 0.4179], ["H", "2i", 0.0923, 0.8089, 0.8757], ["H", "2i", 0.1447, 0.6008, 0.1485], ["H", "2i", 0.167, 0.0708, 0.0513], ["H", "2i", 0.2378, 0.54, 0.3634], ["H", "2i", 0.2697, 0.7404, 0.7426], ["H", "2i", 0.2695, 0.9376, 0.72], ["H", "2i", 0.2549, 0.8167, 0.1218], ["H", "2i", 0.3135, 0.0541, 0.3528], ["H", "2i", 0.3611, 0.4285, 0.4976], ["H", "2i", 0.3408, 0.2931, 0.1137], ["H", "2i", 0.3958, 0.7962, 0.4201], ["H", "2i", 0.4617, 0.6409, 0.0591], ["H", "2i", 0.4981, 0.6416, 0.8625], ["O", "2i", 0.0669, 0.1657, 0.7571], ["O", "2i", 0.135, 0.8698, 0.6307], ["O", "2i", 0.1778, 0.3483, 0.9037], ["O", "2i", 0.4652, 0.445, 0.6872], ["N", "2i", 0.278, 0.3551, 0.6091], ["S", "2i", 0.322, 0.3352, 0.7633]], "relaxed_in": "r²SCAN+rVV10", "starting_structure": "a measured one from the Crystallography Open Database"}, "values": {"refractive_index_at_long_wavelengths": 1.75, "electronic_permittivity": 3.05, "refractive_index_at_589_nm": 1.79, "refractive_index_at_589_nm_by_polarisation": {"at 55° from b": 1.69, "at 29° from a": 1.77, "at 46° from b": 1.9}, "birefringence_at_long_wavelengths": 0.184, "birefringence_at_589_nm": 0.211, "abbe_number": 22, "onset_of_direct_absorption_at_1_per_μm_eV": 4.14, "onset_above_band_gap_eV": 0.2, "onset_of_direct_absorption_at_10_per_μm_eV": 4.17, "direct_absorption_at_589_nm_per_μm": 0, "efficiency_of_an_ideal_solar_cell_0.5_μm_thick_by_direct_absorption_percent": 0.0}, "ground_state": {"method": "r²SCAN+rVV10", "program": "dft", "energy_above_hull_meV_per_atom": 217, "magnetic_order": "none"}, "notes_on_the_results": {"notes": ["Every transition is moved up by 0.81 eV, which makes the least direct gap 3.94 eV, as in HSE06. That is also its band gap.", "The transition across r²SCAN+rVV10's least direct gap, at the zone-boundary point k = (0.5, −0.5, 0), is forbidden or nearly so: its Kane energy 2|p|²/m is under 0.01 eV. The first transition at that point whose mean Kane energy is 1 eV or more lies 1.13 eV higher.", "Some polarisation reaches 1 per μm at 4.02 eV, and at 4.72 eV all of them do, a spread of 0.70 eV. The first polarisation lies at 30° from b and the last at 49° from b, 78° apart. In between, the strongest absorption falls back to 0.17 per μm, at 4.10 eV.", "Up to 11 eV, the mean ε₂, smoothed by 0.1 eV, has 5 peaks, of which the lowest in energy and the most prominent are 1.4 at 4.2 eV, 4.1 at 5.5 eV, 3.2 at 6.3 eV and 1.0 at 8.7 eV.", "The remaining notes are on the crystal's structure and ground state.", "Its volume ends 7% smaller than in the measured structure from which it began. The calculation leaves out thermal and zero-point expansion."]}, "run_times": {"this_property": ["HSE06 single point with band energies (72 atoms, 8 k-points, bands at 4 k-points): 42 s on 32 vCPUs (Intel Xeon).", "r²SCAN+rVV10 single point with independent-particle optics (72 atoms, 3×3×3 k-mesh, 280 bands, k·p interpolation between the k-points): 70 s on 16 vCPUs (Intel Xeon).", "r²SCAN+rVV10 single point with independent-particle optics (72 atoms, 3×3×3 k-mesh, 1 k-point for the optics, 100 empty bands): 43 s on 16 vCPUs (Intel Xeon).", "Together these used 53 vCPU-minutes."]}}